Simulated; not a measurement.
{"formula": "Al2SnO4F2", "space_group": "Pnma", "property": "lattice thermal conductivity", "of": {"temperature_K": 300}, "method": {"name": "the phonons' Boltzmann equation with three-phonon, four-phonon and isotope scattering, and wave-like tunnelling between branches, on forces from r²SCAN", "program": "The DFT code, phono3py 4.13 and FourPhonon 1.3, with our own scripts for the force constants", "known_error": "In our test of r²SCAN near 300 K on 44 crystals that are bonded in three dimensions, it lay typically 13% above single crystals' measured values and 50% above polycrystals', and one in ten was off by a factor of 2."}, "notes": ["The crystal is taken as perfectly ordered, and any mixing of its elements on one kind of site, as in a solid solution, would usually lower the conductivity, and greatly if their masses differ widely.", "The conductivity is a mean over directions, for the perfect lattice as it is at 0 K, whether or not that survives to this temperature.", "The force constants were fitted to the forces in 40 randomly displaced supercells, with Born charges found by perturbation theory with r²SCAN.", "The strongest bonds set the cubic forces' share, which says little of a loosely held atom.", "The carriers' medians are weighted by the heat that each mode carries, and that of the free path needn't be the product of the other two. These medians follow whichever modes still carry the heat, so more scattering can raise them.", "Branches are counted from the lowest at each wavevector.", "The phonons' mesh has 175 wavevectors, and a listed mode's share of the heat is that of all its equivalent wavevectors together. The modes nearest Γ also stand for the longer waves that the mesh misses, so their shares, and those of the lowest frequencies, depend on the mesh.", "Tunnelling between branches is in the conductivity, and is left out of the shares of the heat and of the medians.", "Wavevectors q are in the reciprocal axes of the conventional cell.", "The values leave out spin–orbit coupling.", "The remaining notes are on the crystal's structure and ground state.", "The gap in r²SCAN is typically 20 to 30% too narrow, by our tests."], "structure": {"cell": {"a": 9.38, "b": 8.683, "c": 4.948}, "sites": [["Al", "8d", 0.1293, 0.0812, 0.0737], ["Sn", "4c", 0.4385, 0.25, 0.9156], ["O", "4c", 0.0401, 0.25, 0.2464], ["O", "4c", 0.2309, 0.25, 0.9363], ["O", "8d", 0.0089, 0.5708, 0.2042], ["F", "8d", 0.2464, 0.5492, 0.8643]], "relaxed_in": "r²SCAN", "starting_structure": "a calculated one from the Open Quantum Materials Database"}, "values": {"conductivity_W_per_m_K": 8.4, "conductivity_by_axis_W_per_m_K": {"a": 8.1, "b": 9.2, "c": 7.9}, "isotopically_pure_conductivity_W_per_m_K": 8.6, "conductivity_in_100_nm_grains_W_per_m_K": 5.5, "conductivity_by_axis_within_one_100_nm_grain_W_per_m_K": {"a": 5.3, "b": 6.0, "c": 5.2}, "frequency_below_which_heat_is_carried_in_100_nm_grains_cm-1": {"50%": 91, "90%": 322}, "percent_of_heat_by_the_lowest_three_branches_in_100_nm_grains": 52, "lattice_thermal_diffusivity_mm2_per_s": 3.2, "isochoric_heat_capacity_MJ_per_m3_K": 2.63, "heat_carriers": {"median_free_path_nm": 46, "median_speed_km_per_s": 3.3, "median_lifetime_ps": 13, "percent_of_heat_capacity_that_carries_half_the_heat": 0.8}, "frequency_below_which_heat_is_carried_cm-1": {"50%": 70, "90%": 260}, "percent_of_heat_by_frequency_cm-1": {"0 to 50": 28, "50 to 100": 42, "100 to 150": 10, "150 to 200": 5, "200 to 250": 3, "250 to 300": 3, "300 to 350": 3, "over 350": 5}, "percent_of_heat_by_branch": {"1": 22, "2": 24, "3": 21, "4": 3, "5": 4, "6": 1, "7 to 108": 24}, "modes_that_carry_the_most_heat": [{"branch": 3, "at": "q = (0, 1/5, 0)", "equivalent_wavevectors": 2, "frequency_cm-1": 53, "speed_km_per_s": 6.4, "lifetime_ps": 35, "percent_of_heat": 3.6}, {"branch": 3, "at": "q = (1/5, 0, 0)", "equivalent_wavevectors": 2, "frequency_cm-1": 48, "speed_km_per_s": 6.5, "lifetime_ps": 33, "percent_of_heat": 3.1}, {"branch": 3, "at": "q = (0, 0, 1/7)", "equivalent_wavevectors": 2, "frequency_cm-1": 56, "speed_km_per_s": 5.5, "lifetime_ps": 30, "percent_of_heat": 3.1}, {"branch": 1, "at": "q = (1/5, 1/5, 1/7)", "equivalent_wavevectors": 8, "frequency_cm-1": 47, "speed_km_per_s": 3.4, "lifetime_ps": 26, "percent_of_heat": 2.6}, {"branch": 3, "at": "q = (1/5, 1/5, 0)", "equivalent_wavevectors": 4, "frequency_cm-1": 69, "speed_km_per_s": 5.8, "lifetime_ps": 18, "percent_of_heat": 2.6}, {"branch": 2, "at": "q = (0, 1/5, 1/7)", "equivalent_wavevectors": 4, "frequency_cm-1": 45, "speed_km_per_s": 3.5, "lifetime_ps": 40, "percent_of_heat": 2.5}, {"branch": 2, "at": "q = (1/5, 1/5, 1/7)", "equivalent_wavevectors": 8, "frequency_cm-1": 55, "speed_km_per_s": 3.6, "lifetime_ps": 21, "percent_of_heat": 2.5}, {"branch": 2, "at": "q = (1/5, 1/5, 0)", "equivalent_wavevectors": 4, "frequency_cm-1": 42, "speed_km_per_s": 3.8, "lifetime_ps": 38, "percent_of_heat": 2.4}], "heat_capacity_weighted_anharmonic_linewidth_percent_of_frequency": 1.2, "cubic_forces_at_classical_thermal_displacements_percent_of_harmonic": 13, "four_phonon_percent_of_heat_carrying_phonons_scattering": 3, "tunnelling_percent_of_conductivity": 6}, "ground_state": {"method": "r²SCAN", "program": "dft", "energy_above_hull_meV_per_atom": 72, "magnetic_order": "none"}, "notes_on_the_results": {"notes": ["The conductivity would be 3% higher without four-phonon scattering, and unchanged in the relaxation-time approximation.", "Our own correction for the longest sound waves, which phono3py's mesh samples poorly, gives 15% of the conductivity.", "The grains' walls are taken to scatter every phonon. The conductivity in grains includes 0.55 W/(m K) of tunnelling, which was calculated again with the walls' scattering added to the modes' widths. The values by axis within one grain include tunnelling.", "Tunnelling isn't calculated again for the mean values without four-phonon scattering and with one isotope of each element, but is held at 0.55 W/(m K).", "By the fitted force constants, the lowest optical mode at Γ is 94 cm⁻¹, moving the atoms mostly along b, with 63% of its kinetic energy on Sn, 14% on F, 12% on O and 10% on Al; and the lowest mode of the waves that double the cell, at q = (1/2, 0, 0), is 59 cm⁻¹, moving the atoms mostly along c, with 45% of its kinetic energy on Sn, 20% on O, 18% on Al and 17% on F. A mode can be low because its atoms are heavy, so these shares needn't show which atom is held most loosely.", "A separate calculation of its harmonic spectrum, by frozen waves, found no imaginary mode at its own wavevectors."]}, "run_times": {"this_property": ["Drawing of randomly displaced supercells: 3 s on 4 vCPUs (AMD EPYC).", "r²SCAN single point, 44 runs: from 8 s (180 atoms, 1 k-point) to 63 s (144 atoms, 4 k-points) on 16 vCPUs, summing to 13 min.", "r²SCAN DFPT permittivity and Born charges with their ground state (36 atoms, 24 k-points, further k-points of its own for the field's response): 23 s on 16 vCPUs (AMD EPYC).", "phono3py and FourPhonon, phonon Boltzmann transport with three-phonon scattering and randomly sampled four-phonon processes, after a fit of force constants to given forces (36 atoms, 175 three-phonon q-points): 9.4 min on 16 vCPUs (AMD EPYC).", "Together these used 6.0 vCPU-hours."]}}